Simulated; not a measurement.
{"formula": "TiGeSb", "space_group": "P4/nmm", "property": "relaxed structure and formation energy", "method": {"name": "r²SCAN", "program": "dft", "known_error": "On compounds other than oxides and halides in our tests, it missed measured formation enthalpies by 0.06 eV per atom and volumes by 1.6% on average."}, "notes": ["A learned potential took the relaxation's first steps, and DFT finished it. No distortion of lower symmetry was looked for, except any that an order of spins or orbitals brings, so the crystal may be unstable against one.", "The values with spin–orbit coupling rest on a further run, with no atom moved. All the others leave it out.", "The hull is built from a list of measured and predicted phases of these elements, in the same method. Most of those were relaxed by a learned potential and then loosely by DFT, which in a few left the potential's cell as it was.", "In our tests the cohesive energies of 22 transition metals missed by 0.4 eV per atom on average, and a compound carries its elements' errors in proportion.", "The states at the Fermi level are averaged over about 0.1 eV.", "The formation energy is relative to ω-Ti (lower in r²SCAN than its usual form), diamond Ge and rhombohedral Sb."], "values": {"formation_energy_eV_per_atom": -0.445, "energy_above_hull_meV_per_atom": 0, "cohesive_energy_eV_per_atom": 4.15, "band_gap_eV": 0.0, "states_at_fermi_level_per_eV_per_atom": 0.41, "unenhanced_sommerfeld_coefficient_mJ_per_K2_per_mol_of_atoms": 0.97, "density_g_per_cm3": 7.13, "volume_Å3_per_atom": 18.82, "magnetic_order": "none", "formation_energy_with_spin_orbit_eV_per_atom": -0.443, "band_gap_with_spin_orbit_eV": 0.0, "states_at_fermi_level_with_spin_orbit_per_eV_per_atom": 0.41, "dimensions_of_bonding": 3, "is_polar": false, "nearest_neighbours_Å": {"Ge–Ge": 2.62, "Ti–Ge": 2.75, "Ti–Sb": 2.85}, "neighbours": {"Ti": "4 Ge at 2.75 Å and 5 Sb (4 at 2.85 and 1 at 3.04 Å)", "Ge": "4 Ge at 2.62 Å and 4 Ti at 2.75 Å", "Sb": "5 Ti (4 at 2.85 and 1 at 3.04 Å) and 4 Sb at 3.24 Å"}, "shortest_distances_of_other_pairs_Å": {"Ge–Sb": 3.67, "Ti–Ti": 3.7}, "lowest_mixture_of_other_formulas": [{"formula": "Ti5Ge4", "space_group": "Pnma", "share_of_atoms": 0.6, "formation_energy_eV_per_atom": -0.737, "structure_is_from": "the Materials Project"}, {"formula": "Sb", "share_of_atoms": 0.333}, {"formula": "Ge", "share_of_atoms": 0.067}], "energy_above_that_mixture_meV_per_atom": -3}, "measured": ["Measured at 295 K: a = 3.702 Å and c = 8.214 Å (Lam and Mar, Acta Crystallographica E, 2009; COD 2223219). The relaxed volume is 0.3% larger. In the measured cell, the relaxed fractional coordinates put every atom within 0.02 Å of its measured place.", "Measured: volume 18.76 Å³/atom (295 K, diffraction)."], "structure": {"origin_choice": 2, "cell": {"a": 3.7, "c": 8.247}, "sites": [["Ti", "2c", 0.25, 0.25, 0.247], ["Ge", "2a", 0.75, 0.25, 0], ["Sb", "2c", 0.25, 0.25, 0.6161]], "relaxed_in": "r²SCAN", "before_relaxation": {"source": "a measured one from the Crystallography Open Database", "space_group": "P4/nmm", "origin_choice": 2, "cell": {"a": 3.702, "c": 8.214}, "sites": [["Ti", "2c", 0.25, 0.25, 0.2488], ["Ge", "2a", 0.75, 0.25, 0], ["Sb", "2c", 0.25, 0.25, 0.6156]]}}, "notes_on_the_results": {"notes": ["Learned potentials relaxed some other structures of this formula and put them higher, and DFT didn't calculate them. The nearest is in space group Fddd, and is estimated to lie about 165 meV per atom higher.", "The relaxed crystal is itself among the listed phases, one from the Materials Project, and the Materials Project or the COD lists a sample in its space group.", "No lower state came from starting with parallel or opposed spins."]}, "run_times": {"relaxation_and_ground_state": ["r²SCAN single point, 13 runs: from 2 s (6 atoms, 294 k-points, light settings) to 22 s (12 atoms, 150 k-points, spin-polarised, light settings) on 4 vCPUs (AMD EPYC), summing to 2.4 min.", "r²SCAN single point (12 atoms, 192 k-points, spin-polarised, light settings): 28 s on 16 vCPUs (Intel Xeon).", "r²SCAN relaxation (6 atoms, 384 k-points, 6 steps): 19 s on 4 vCPUs (AMD EPYC).", "r²SCAN single point with band energies (6 atoms, 384 k-points, bands at 198 k-points): 8 s on 4 vCPUs (AMD EPYC).", "r²SCAN single point with density of states (6 atoms, 216 k-points, 1,728-point k-mesh for the density of states): 6 s on 4 vCPUs (AMD EPYC).", "r²SCAN+SOC single point with density of states (6 atoms, 216 k-points, 1,728-point k-mesh for the density of states): 32 s on 16 vCPUs (AMD EPYC).", "Together these used 28 vCPU-minutes."]}}